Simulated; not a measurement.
{"formula": "Ba2Pd6InP", "space_group": "R-3m", "property": "optical response and colour of a metal", "method": {"name": "r²SCAN", "program": "dft", "known_error": "In our tests on 21 metals, its reflectance near 633 nm missed the measured one by 4 percentage points in the median, but by 19 to 28 in copper, TiN and AuAl₂, and in an earlier test by 38 in VN."}, "notes": ["The spectrum is that of independent particles, without local fields or spin–orbit coupling. The free electrons' damping isn't calculated, but taken as 0.1 eV. The transitions between bands are smeared by 0.1 eV, and their lifetimes, which would smooth peaks and dips, are left out.", "A reflectance is a flat surface's at normal incidence, and the colour is that of its mirror reflection in daylight. They and ε are means over polarisations. The film is free-standing and has that mean ε, and the sunlight is AM1.5G. The sphere is far smaller than the wavelength, and a value for a range is a mean over photon energy. The dip is the lowest clear local minimum from 390 to 750 nm, and its place is only rough."], "caution": "Some of these results are doubtful; see the notes after them.", "values": {"unscreened_plasma_energy_of_free_electrons_eV": null, "polarisation_of_plasmon_and_onset": "none, as they are those of the mean ε", "lowest_plasmon_eV": null, "interband_onset_eV": null, "reflectance_percent": {"450 nm": 51, "550 nm": 50, "633 nm": 47, "650 nm": 48}, "permittivity_at_633_nm": {"ε1": 3.4, "ε2": 15}, "dip_in_reflectance": {"wavelength_nm": 610, "reflectance_percent": 47}, "interband_ε2": {"0.5 eV": 37, "0.75 eV": 40, "1 eV": 33, "1.25 eV": 24, "1.5 eV": 18, "2 eV": 15, "3 eV": 9.2, "5 eV": 4.6}, "colour_CIELAB": {"L*": 76, "a*": -2, "b*": -1, "C*": 2}, "sunlight_absorbed_by_an_opaque_piece_percent": 48, "daylight_through_a_10_nm_film_percent": 27, "width_of_hyperbolic_range_eV": 0.0, "absorption_of_a_small_sphere_in_water_um2_per_um3": {"400 to 700 nm": 19, "700 to 1350 nm": 6.0}, "mean_interband_ε2_from_800_to_2500_nm": 31}, "structure": {"cell": {"a": 6.494, "c": 18.349}, "sites": [["Ba", "6c", 0, 0, 0.2779], ["Pd", "18h", 0.1427, 0.8573, 0.1161], ["In", "3a", 0, 0, 0], ["P", "3b", 0, 0, 0.5]], "relaxed_in": "r²SCAN", "starting_structure": "a calculated one from the Alexandria database"}, "ground_state": {"method": "r²SCAN", "program": "dft", "energy_above_hull_meV_per_atom": 20, "magnetic_order": "none"}, "notes_on_the_results": {"notes": ["In this method it is a semimetal, whose few free carriers depend on how the Fermi level is smeared. Their plasma energy comes out about 0.9 eV (1.0 across c and 0.7 along c), which is too rough to count as a value, and the plasmon gets none either.", "Up to 8 eV, the mean ε₂ of the transitions between bands has a local peak of 42 at 0.7 eV. It is already over 1 at 0.3 eV, the lowest energy that is looked at, so no onset is given.", "At 633 nm, depending on the polarisation, it reflects 48% across c and 45% along c, a contrast of 3 points.", "The absorption of a small sphere of it in water has no strong, clear peak between 0.5 and 5 eV, but rises to 65 μm² per μm³ by 5 eV. The sphere's plasmon needs ε₁ near −3.5 and a small ε₂.", "From 1.05 eV to 1.48 eV, ε₁ is negative for one polarisation and positive for another, and that is the widest of several such stretches. But to count as hyperbolic it has to be larger in size than ε₂ in both, and no such range is 0.05 eV wide. Within that stretch it comes nearest at 1.24 eV, where ε is −4.4 + 25i across c and 9.4 + 24i along c.", "The remaining notes are on the crystal's structure and ground state.", "The ground state's bands, in r²SCAN, touch or overlap only slightly, and that functional can close a real gap."]}, "run_times": {"this_property": ["r²SCAN single point with independent-particle optics (10 atoms, 320 k-points, 179 bands, k·p interpolation between the k-points): 2.9 min on 4 vCPUs (AMD EPYC)."]}}